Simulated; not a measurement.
{"film": "amorphous In–Ga oxide (In:Ga = 1:1)", "defect": "an oxygen vacancy", "method": "Plane-wave PAW DFT in VASP 6.6.1, with the potentials In_d, Ga_d_GW, Zn, O and H, at 450 eV, in a periodic amorphous cell of about 72 metal atoms, made self-consistent at the one k-point (¼, ¼, ¼). Each run begins with a rough one in PBEsol, which in a charged cell gives a BRMIX warning, as it starts from neutral atoms. Every run is a single point at a structure that r²SCAN relaxed in our DFT code, in a cell that a learned potential had quenched. A defect's structure is a minimum from a search about one site. It needn't be the lowest there, nor its charge the stable one. The cell has one defect for about 100 O, and a uniform background cancels any charge. Its O are matched to the perfect film's by the least movement, which also names any vacant site, and a distance from the defect is from the nearest of that site and its H. r²SCAN and LAK are meta-GGAs, and HSE06 is a screened hybrid. A hyperfine coupling, as ESR or ENDOR sees it, is between the cell's one unpaired electron and a nucleus, with the atoms at rest, scalar relativity and no spin–orbit coupling. It has an isotropic (Fermi contact) part and a dipolar one, and its principal values include both. The core's polarisation is included for O, and left out for the metals. The nuclear g-factors are 5.586 for ¹H, −0.758 for ¹⁷O, 1.231 for ¹¹⁵In, 1.344 for ⁶⁹Ga and 0.350 for ⁶⁷Zn, from PySCF's table. An atom's spin is that within its own sphere, so the atoms' spins add up to less than one, and H's small sphere holds only about 37% of a neutral H atom's. The spread is the share of the atoms over which the spin lies, by the participation ratio of their spins' sizes. The pattern's standard deviation is that in field of all the ESR lines together, resolved splittings included, from the couplings of all the cell's In, Ga and H, taken as those isotopes, over all directions, at a g of 2 and in a much greater field. It isn't one line's width, and where one nucleus gives most of it, ESR may see separate lines. In, Ga and Zn count as bonded to O within 2.65, 2.35 and 2.5 Å, and to H within 2.45, 2.2 and 2.25, and H to O within 1.3.", "film's_making": "The film is modelled by 8 cubic, periodic and stoichiometric cells of 180 atoms, with no surface and no hydrogen of their own. A learned potential cooled each from a melt, at 10 K/ps from 1,900 to 700 K, at no pressure. r²SCAN relaxed the cells to zero pressure, though a cube keeps a shear stress of about 1 GPa, and aged them: it put a vacancy (neutral, and +2) or a proton at each O, or a hydride beside each metal atom, relaxed, undid that and relaxed again, and kept any form that was over 0.04 eV lower with no O–O or metal–metal bond. A wider search can still find lower ones. A sputtered or ALD film isn't made so, and its structure may differ.", "known_errors": "Such a form is almost never the stable one, and many sites have none. Of about 2,100, 99% lay over the mean of the two neighbouring charges in HSE06, and a neutral H atom by 1.7 to 3.2 eV. In eight small radicals in r²SCAN, each element's largest principal values were on average within 3% of those of PySCF with all electrons. In another, whose spin lies in a p orbital of O, r²SCAN's isotropic part there was 50% too large, and HSE06's 4%. At a Zn with spin in its d shell, the core's term that is left out can exceed the isotropic coupling. In six defects' cells in r²SCAN, four k-points moved the largest isotropic coupling by at most 3%, though in three the gap closed, so a larger cell, which wasn't tried, might not hold the electron so. LAK's and HSE06's values are at r²SCAN's structure, and would differ at their own. No second code has repeated a film.", "lab_check": "Against the largest principal values at ten nuclei, of interstitial Zn in ZnSe, H in CaF₂, muonium in MgO and the radicals ZnH, GaO and InO, HSE06's median miss was 5%, with eight within 30%, which passes our bars of 15% and three quarters. r²SCAN's was 5%, and LAK's 6%. But the only Ga and In among them, in GaO and InO, were 46 and 68% too small in HSE06, 30 and 44% in r²SCAN, and 10 and 12% in LAK. We found no measured coupling of a vacancy, or in a film.", "series": "Hyperfine couplings: oxygen vacancies in amorphous In–Ga oxide (In:Ga = 1:1)", "cell": {"name": "cell 7, site 116", "atoms_with_no_defect": "In36 Ga36 O108", "side_Å": 13.26, "film's_density_g/cm³": 6.02}, "charge": "+1", "metals_about_the_vacant_site_in_the_perfect_film": "Ga3", "atoms_within_4_Å_of_the_defect_or_described_below,_by_their_numbers_in_this_cell,_xyz_in_Å": "the vacant site: 0.00 0.00 0.00; Ga 68: -1.04 1.32 -0.81; Ga 60: 0.29 -0.19 2.06; O 151: 2.06 -0.18 0.76; Ga 41: 1.87 -0.35 -1.24; O 141: 0.56 -1.74 -1.40; O 106: -1.95 0.38 -2.09; O 161: -1.50 -0.52 2.43; O 149: -2.22 1.81 0.60; O 90: -0.13 2.83 -1.31; O 167: 1.24 0.35 -2.89; O 133: 0.45 1.46 2.85; O 124: 0.94 -1.81 2.61; Ga 39: -2.89 0.42 1.57; In 15: -2.27 -1.71 -1.79; O 95: 1.94 2.64 0.83; O 136: -3.21 -1.06 0.44; In 26: 0.17 -3.58 -0.37; Ga 55: 2.57 -1.94 1.67; Ga 63: 3.18 1.36 1.27; O 107: 2.99 1.69 -1.74; Ga 50: 0.64 3.19 2.09; In 4: 0.48 -1.41 -3.67; In 1: -2.71 3.81 1.18; In 27: -3.05 1.64 -3.54", "about_this_form": ["This form is a minimum in r²SCAN, but not in HSE06. Relaxing it in HSE06 in our DFT code led to another structure, with a move of 0.5 Å and a formation energy about 0.1 eV lower. All values here, HSE06's included, are at r²SCAN's structure.", "A wider search in r²SCAN has since found a lower form at this site and charge.", "In r²SCAN this form's highest filled level lies over the conduction edge or within 0.6 eV of it, so in a larger cell the band may take its electrons."], "electrons": "one more than O²⁻, OH⁻, H⁻ and H₂ need", "spin's_spread": {"r²SCAN": 0.046, "LAK": 0.045, "HSE06": 0.039}, "atom_with_the_most_spin_in_its_sphere": {"r²SCAN": "Ga 68", "LAK": "Ga 68", "HSE06": "Ga 68"}, "nuclei,_which_are_any_H_and_the_atoms_with_the_most_spin_or_contact_density": [{"nucleus": "⁶⁹Ga of atom 68", "neighbours": "O at 1.82, 1.83 and 1.90 Å; nearest metal Ga at 3.15 Å", "from_the_defect_Å": 1.87, "in_the_perfect_film": "O at 1.83, 1.83, 1.85 and 1.92 Å; nearest metal Ga at 3.18 Å", "moved_from_there_Å": 0.07, "spin_in_s,_p_and_d": {"r²SCAN": "0.085 0.087 0.009", "LAK": "0.087 0.086 0.008", "HSE06": "0.087 0.090 0.011"}, "isotropic_coupling_MHz": {"r²SCAN": 1650, "LAK": 1696, "HSE06": 1669}, "principal_values_MHz": {"r²SCAN": [1591, 1593, 1765], "LAK": [1632, 1635, 1822], "HSE06": [1609, 1611, 1789]}}, {"nucleus": "¹⁷O of atom 149", "neighbours_(and_how_many_O_each_metal_has)": "Ga at 1.82 Å (4 O), Ga at 1.90 Å (3 O), In at 2.14 Å (4 O)", "from_the_defect_Å": 2.92, "in_the_perfect_film": "Ga at 1.82 Å (4 O), Ga at 1.92 Å (4 O), In at 2.11 Å (4 O)", "moved_from_there_Å": 0.04, "spin_in_s,_p_and_d": {"r²SCAN": "0.008 0.038 0.000", "LAK": "0.008 0.042 0.000", "HSE06": "0.008 0.037 0.000"}, "isotropic_coupling_MHz": {"r²SCAN": -70.0, "LAK": -70.1, "HSE06": -72.2}, "principal_values_MHz": {"r²SCAN": [-62.1, -62.3, -85.7], "LAK": [-61.9, -62.0, -86.4], "HSE06": [-64.1, -64.5, -88.0]}}, {"nucleus": "¹⁷O of atom 106", "neighbours_(and_how_many_O_each_metal_has)": "Ga at 1.83 Å (3 O), In at 2.14 Å (5 O), In at 2.21 Å (6 O)", "from_the_defect_Å": 2.89, "in_the_perfect_film": "Ga at 1.83 Å (4 O), In at 2.13 Å (5 O), In at 2.16 Å (6 O)", "moved_from_there_Å": 0.06, "spin_in_s,_p_and_d": {"r²SCAN": "0.005 0.040 0.000", "LAK": "0.005 0.043 0.000", "HSE06": "0.006 0.039 0.000"}, "isotropic_coupling_MHz": {"r²SCAN": -49.1, "LAK": -49.5, "HSE06": -50.4}, "principal_values_MHz": {"r²SCAN": [-40.7, -41.3, -65.4], "LAK": [-41.0, -41.5, -65.8], "HSE06": [-41.8, -42.5, -66.9]}}, {"nucleus": "⁶⁹Ga of atom 60", "neighbours": "O at 1.82, 1.84, 1.86 and 2.19 Å; nearest metal Ga at 2.90 Å", "from_the_defect_Å": 2.09, "in_the_perfect_film": "O at 1.85, 1.88, 1.89 and 1.89 Å; nearest metal Ga at 2.96 Å", "moved_from_there_Å": 0.23, "spin_in_s,_p_and_d": {"r²SCAN": "0.015 0.018 0.005", "LAK": "0.014 0.016 0.005", "HSE06": "0.015 0.019 0.005"}, "isotropic_coupling_MHz": {"r²SCAN": 288, "LAK": 275, "HSE06": 279}, "principal_values_MHz": {"r²SCAN": [273, 274, 315], "LAK": [259, 260, 306], "HSE06": [264, 265, 309]}}, {"nucleus": "¹¹⁵In of atom 27", "neighbours": "O at 2.08, 2.09, 2.21, 2.22, 2.23 and 2.34 Å; nearest metal In at 3.14 Å", "from_the_defect_Å": 4.95, "in_the_perfect_film": "O at 2.09, 2.10, 2.16, 2.18, 2.23 and 2.35 Å; nearest metal In at 3.15 Å", "moved_from_there_Å": 0.04, "spin_in_s,_p_and_d": {"r²SCAN": "0.004 0.003 0.001", "LAK": "0.004 0.003 0.001", "HSE06": "0.004 0.003 0.001"}, "isotropic_coupling_MHz": {"r²SCAN": 119, "LAK": 99, "HSE06": 106}, "principal_values_MHz": {"r²SCAN": [115, 116, 125], "LAK": [95, 95, 106], "HSE06": [103, 103, 113]}}, {"nucleus": "¹¹⁵In of atom 1", "neighbours": "O at 2.04, 2.05, 2.11 and 2.14 Å; nearest metal Ga at 3.35 Å", "from_the_defect_Å": 4.82, "in_the_perfect_film": "O at 2.04, 2.05, 2.11 and 2.11 Å; nearest metal Ga at 3.36 Å", "moved_from_there_Å": 0.08, "spin_in_s,_p_and_d": {"r²SCAN": "0.005 0.002 0.001", "LAK": "0.004 0.002 0.001", "HSE06": "0.004 0.002 0.001"}, "isotropic_coupling_MHz": {"r²SCAN": 145, "LAK": 115, "HSE06": 120}, "principal_values_MHz": {"r²SCAN": [142, 143, 151], "LAK": [111, 112, 121], "HSE06": [117, 118, 126]}}], "ESR_pattern's_standard_deviation_mT": {"whole": {"r²SCAN": 71.0, "LAK": 71.2, "HSE06": 70.5}, "without_the_nucleus_that_adds_most": {"r²SCAN": 26.3, "LAK": 21.5, "HSE06": 22.6}}, "run_times": ["r²SCAN single point with spin, and hyperfine couplings, in VASP (179 atoms): 2,042 s on 16 vCPUs (AMD EPYC).", "LAK single point with spin, and hyperfine couplings, in VASP (179 atoms): 2,328 s on 16 vCPUs (Intel Xeon).", "HSE06 single point with spin, and hyperfine couplings, in VASP (179 atoms): 4,304 s on 32 vCPUs (Intel Xeon)."]}